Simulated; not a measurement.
{"material": "amorphous La₆₄Mg₂₉Si₇ oxide", "nominal_atomic_percent": {"La": 26.78, "Mg": 12.13, "O": 58.16, "Si": 2.93}, "how_its_cells_were_made": "The learned potential PET-MAD-S 1.6 cooled 6 melts of about 100 atoms (starting temperature 3700 to 4100 K) at 81 to 90 K/ps, with its pressure corrected to DFT's, to 45% of their starting temperature, and then to 300 K in a few ps. VASP, in r²SCAN+rVV10 without spin, then relaxed each glass's atoms and volume at 0 K. Springs kept the hot anions from pairing. So fast a quench leaves more disorder than a real glass has, and the composition may really crystallise or unmix.", "cell": "Number 3 of 6. One cell's values scatter about the glass's.", "atoms_in_the_cell": {"La": 28, "Mg": 12, "O": 60, "Si": 3}, "structure": {"method": "A learned potential's quench, last relaxed in r²SCAN+rVV10 by our DFT code.", "cubic_cell_side_angstrom": 11.603, "positions_angstrom": {"La": [[0.0, 10.66, 9.24], [0.98, 2.04, 7.09], [9.57, 6.42, 4.07], [9.96, 1.9, 0.9], [5.5, 9.13, 10.46], [8.55, 3.67, 7.04], [11.43, 8.71, 1.69], [6.73, 5.39, 9.66], [7.36, 2.08, 3.2], [4.4, 5.59, 1.24], [1.9, 10.66, 5.78], [0.75, 4.83, 1.33], [7.05, 8.22, 2.17], [1.75, 7.65, 10.8], [5.19, 1.62, 7.1], [5.82, 5.12, 4.98], [7.89, 1.07, 9.59], [3.11, 2.27, 3.32], [3.53, 7.91, 7.65], [9.43, 0.26, 5.99], [5.24, 2.17, 0.14], [10.92, 3.21, 4.23], [3.46, 9.42, 1.99], [2.01, 6.41, 4.27], [9.45, 7.33, 10.65], [1.72, 2.78, 10.36], [11.57, 5.87, 7.43], [0.52, 0.16, 2.92]], "Mg": [[6.72, 11.19, 1.14], [7.44, 7.32, 6.83], [9.41, 10.51, 11.42], [6.08, 10.02, 6.71], [7.69, 4.93, 1.7], [10.58, 8.75, 5.94], [10.24, 3.99, 9.78], [2.79, 11.45, 11.52], [9.21, 10.57, 3.13], [3.2, 10.92, 8.73], [3.52, 5.31, 9.56], [5.35, 11.28, 3.84]], "O": [[3.03, 0.59, 7.14], [10.34, 2.29, 6.29], [1.55, 4.37, 6.01], [5.65, 11.58, 5.7], [1.2, 1.55, 4.79], [9.59, 1.1, 3.73], [11.47, 11.53, 7.12], [2.86, 4.56, 2.72], [11.27, 3.46, 11.32], [5.31, 9.32, 3.64], [10.07, 4.91, 5.79], [1.93, 6.57, 8.82], [7.6, 9.62, 0.27], [3.69, 5.82, 6.29], [3.17, 3.84, 8.13], [2.96, 1.84, 0.55], [4.97, 4.32, 10.64], [6.86, 5.46, 7.12], [10.93, 9.17, 11.01], [7.77, 1.44, 7.35], [7.51, 1.28, 0.55], [8.96, 7.67, 5.74], [2.48, 5.35, 11.3], [8.34, 3.43, 9.54], [4.56, 6.86, 3.74], [4.0, 3.33, 5.62], [10.26, 11.03, 1.55], [7.75, 7.99, 8.72], [0.04, 5.47, 3.38], [1.91, 9.62, 7.88], [3.09, 9.56, 10.5], [7.08, 3.25, 5.17], [5.0, 7.88, 0.87], [6.0, 3.93, 1.83], [10.25, 8.85, 7.96], [7.35, 6.13, 3.26], [9.33, 8.48, 2.63], [5.56, 1.31, 9.49], [10.87, 10.21, 4.51], [7.66, 6.21, 0.16], [0.41, 2.38, 2.22], [5.16, 1.39, 2.85], [1.54, 10.46, 1.19], [8.77, 10.33, 9.48], [2.95, 11.21, 3.62], [4.77, 6.91, 9.46], [3.26, 8.6, 5.2], [0.16, 3.6, 8.61], [1.97, 7.56, 2.02], [0.4, 7.42, 5.64], [7.99, 9.97, 6.98], [10.17, 0.65, 10.55], [9.85, 5.77, 9.08], [9.1, 3.72, 2.36], [4.83, 10.97, 0.55], [1.89, 0.53, 9.8], [5.74, 8.07, 5.95], [11.31, 6.72, 0.34], [7.28, 11.0, 3.0], [4.89, 9.87, 8.24]], "Si": [[4.74, 8.2, 4.65], [8.69, 9.28, 8.26], [3.09, 4.34, 6.57]]}}, "density": {"method": "The volume that VASP's r²SCAN+rVV10 gave after the learned potential's quench.", "known_error": "It was 4% from the measured density (root mean square) in 45 oxide glasses and dense films.", "g_per_cm3": 5.55}, "thermal_conductivity": {"method": "Calculated by the harmonic theory of Allen and Feldman, in r²SCAN+rVV10 without spin, by our plane-wave PAW DFT code. That relaxed the cell's atoms again at its volume, to 0.003 eV/Å, and found its force constants by perturbation theory, at 500 eV and Γ. They were interpolated to 4×4×4 wavevectors, with the long-ranged forces of the Born charges. A mode's diffusivity sums its couplings to the others by the heat flux, and we gave that sum's delta function a Gaussian's standard deviation of 0.89 meV, which is four spacings of the lower half of the modes. The modes have Bose–Einstein statistics, and the structure is frozen at every temperature. Anharmonicity, the long free paths of sound waves, any electrons' heat and a film's interfaces are left out.", "known_error": "It usually reads low, and it failed its check on films. For about 55 bulk oxide glasses at room temperature, it gave a median 0.8 of the measured value, and 0.65 to 1.1 for eight in ten. About a quarter of those were measured as diffusivities, which we multiplied by our own heat capacities. For 19 oxide and nitride films the median was 0.8 too, but that range was 0.5 to 1.6, and it predicted the changes between one laboratory's films no better than assuming none. In–Zn and In–Ga–Zn oxides read 0.45 to 0.75, and no oxide of Hf or Zr could be checked. Other temperatures are nearly unchecked, and the cold values can be much lower still, as Si₃N₄'s was at 100 K.", "at_300_k_w_per_m_k": 0.777, "along_x_y_and_z_at_300_k_w_per_m_k": [0.748, 0.77, 0.812], "by_temperature_w_per_m_k": {"100 K": 0.426, "150 K": 0.574, "200 K": 0.671, "250 K": 0.735, "300 K": 0.777, "400 K": 0.825, "500 K": 0.851, "600 K": 0.866}}, "dielectric_response": {"method": "Perturbation theory in r²SCAN+rVV10 by our DFT code, on a shifted 2×2×2 mesh, with the ions' part from the harmonic modes at Γ. One soft mode can dominate that part in a cell.", "known_error": "These weren't themselves checked against measurements. In 356 oxide cells both constants were a median 2% above those of a method in VASP, whose static constant erred by about 25% against measured oxides. That one was 1.6 to 1.8 times too high for five of nine films with much La or Zr, and only 0.4 to 0.6 of the four highest measured constants, those of Nb₂O₅, SrTa₂O₆, LaLuO₃ and a bismuth borate.", "electronic_dielectric_constant": 3.98, "static_dielectric_constant": 21.7, "mean_born_charges_e": {"La": 4.02, "Mg": 1.99, "O": -2.42, "Si": 3.03}}, "run_times": ["r²SCAN+rVV10 relaxation, perturbation theory with a field and Allen–Feldman sums in our DFT code (103 atoms): 676 s on 16 vCPUs (AMD EPYC)."]}